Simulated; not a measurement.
{"formula": "CaHfO3", "space_group": "I4/mcm", "property": "elastic stiffness", "method": {"name": "r²SCAN, from the stresses under small strains with the atoms relaxed, at 0 K", "program": "dft", "known_error": "In our tests of r²SCAN on semiconductors and insulators without moments, the bulk modulus was typically 6% from the measured one (167 crystals), and the shear modulus 4%, mostly too high (57)."}, "notes": ["The values leave out spin–orbit coupling.", "The remaining notes are on the crystal's structure and ground state.", "The gap in r²SCAN is typically 20 to 30% too narrow, by our tests.", "With spin–orbit coupling a gap in r²SCAN is usually too narrow, so it needn't be nearer the real one than the gap without."], "caution": "Some of these results are doubtful; see the notes after them.", "structure": {"cell": {"a": 5.623, "c": 8.185}, "sites": [["Ca", "4b", 0, 0.5, 0.25], ["Hf", "4c", 0, 0, 0], ["O", "4a", 0, 0, 0.25], ["O", "8h", 0.1758, 0.6758, 0]], "relaxed_in": "r²SCAN", "starting_structure": "a calculated one from the Open Quantum Materials Database"}, "values": {"bulk_modulus_GPa": null, "shear_modulus_GPa": null, "young_modulus_GPa": null, "poisson_ratio": null, "elastically_stable": null, "elastic_constants_GPa": null, "density_g_per_cm3": 6.84}, "ground_state": {"method": "r²SCAN", "program": "dft", "energy_above_hull_meV_per_atom": 64, "magnetic_order": "none"}, "notes_on_the_results": {"notes": ["A strain of about 1% moves atoms by up to 0.45 Å, and that cell ends about 28 meV per atom below the relaxed crystal. So the crystal is unstable, or only a small barrier keeps it from a lower structure, and there are no reliable elastic constants. Atoms of the site O1, counting that element's sites in the structure's order, move furthest, one of them roughly along b, under the strain ε₂ = +1%, ε₅ = −1.5% (x along a and y in the plane of a and b).", "A linear fit to the stresses all the same gives, in GPa, C₁₁ = 312, C₁₂ = 117, C₁₃ = 101, C₃₃ = 434, C₄₄ = 54.6, C₆₆ = 119 (atoms relaxed under strains of about 1%, x along a and y in the plane of a and b). Hill's mean of those gives a bulk modulus of 187 GPa and a shear modulus of 87.7 GPa. These numbers may be far off, and don't count as results.", "That fit includes the lower structure's stress, so its numbers aren't this crystal's.", "The remaining notes are on the crystal's structure and ground state.", "The crystal lies 64 meV per atom above another structure of this formula, one from the Materials Project in space group Pnma."]}, "run_times": {"this_property": ["r²SCAN relaxation in a fixed cell for the elastic constants, 2 runs (10 atoms, 5×5×5 k-mesh, 7 steps): 13 s each on 16 vCPUs (AMD EPYC).", "r²SCAN relaxation in a fixed cell for the elastic constants, 2 runs (10 atoms, 5×5×5 k-mesh, 4 steps): 19 s each on 4 vCPUs (Intel Xeon).", "Together these used 9.5 vCPU-minutes."]}}